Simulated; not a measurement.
{"formula": "NiTa2O6", "space_group": "P4_2/mnm", "property": "relaxed structure and ground state", "method": {"name": "HSEsol", "program": "dft", "in_general": "The crystal is relaxed with density functional theory in a plane-wave PAW code, using HSEsol, a hybrid of PBEsol with a quarter of exact exchange at short range, with spin. DFT starts from a learned potential's guess (PET-MAD or PET-OMat) where that lies near the starting structure, and from the starting structure too where the guess goes far. A few collinear magnetic orders are tried wherever a moment survives, and the relaxation keeps the starting symmetry unless such an order lowers it. All this is at 0 K, for perfectly ordered crystals, without zero-point energy, spin–orbit coupling, a Hubbard U or long-range dispersion forces. Here r²SCAN relaxes each crystal first and searches its magnetic orders. HSEsol then relaxes it again on a coarser k-mesh, and its energy is corrected to the usual mesh by the change that r²SCAN shows between the two. In HSE06, where we tested it, that leaves an error of about 2 meV per atom in an insulator, and up to 20 in a metal. Where both functionals give a crystal no moments and a gap of over 0.15 eV, and r²SCAN shows that the coarser mesh displaces its structure, that is corrected in the same way.", "caveats": ["Elemental Ni's magnetic order and energy are in doubt, since its d orbitals have several states. In our tests in HSE06, a ferromagnet of lower symmetry lay 0.05 eV per atom below the cubic one that was compared.", "HSEsol keeps HSE06's screening length, which HSE06's authors chose partly by its agreement with 13 solids' measured band gaps, and this crystal may have been among them."]}, "notes": ["Elemental Ni's magnetic order and energy are in doubt, since its d orbitals have several states. In our tests in HSE06, a ferromagnet of lower symmetry lay 0.05 eV per atom below the cubic one that was compared."], "values": {"volume_Å3_per_atom": 11.05, "density_g_per_cm3": 8.63, "formation_energy_eV_per_atom": -2.696, "band_gap_eV": 4.4, "least_direct_gap_eV": 4.52, "magnetic_order": "antiferromagnetic", "net_spin_moment_μB_per_formula_unit": 0.0, "largest_atomic_spin_moment_μB": 1.71}, "structure": {"cell": {"a": 4.692, "c": 9.034}, "sites": [["Ni", "2a", 0, 0, 0], ["Ta", "4e", 0, 0, 0.3313], ["O", "4f", 0.3095, 0.3095, 0], ["O", "8j", 0.2975, 0.2975, 0.3263]], "relaxed_in": "HSEsol", "starting_structure": "a measured one from the Crystallography Open Database", "before_relaxation": {"space_group": "P4_2/mnm", "cell": {"a": 4.722, "c": 9.15}, "sites": [["Ni", "2a", 0, 0, 0], ["Ta", "4e", 0, 0, 0.3316], ["O", "4f", 0.307, 0.307, 0], ["O", "8j", 0.297, 0.297, 0.327]]}}, "measured": ["Measured at an unlisted temperature: a = 4.722 Å and c = 9.150 Å (Müller-Buschbaum and Wichmann, Zeitschrift für anorganische und allgemeine Chemie, 1986; COD 2002356). The relaxed volume is 2.5% smaller. In the measured cell, the relaxed fractional coordinates put every atom within 0.02 Å of its measured place."], "notes_on_the_results": {"notes": ["Relaxed NiTa₂O₆: space group P4_2/mnm, 18 atoms in the primitive cell, 11.05 Å³ per atom, 8.63 g/cm³", "Neighbours: Ni has 6 O (2 at 2.05 and 4 at 2.07 Å) [NiO₆ octahedron, angles 81 to 99°]. Ta has 6 O (2 at 1.96, 2 at 1.97 and 2 at 1.98 Å) [TaO₆ octahedron, angles 79 to 97°]. O1 has 2 Ta at 1.98 Å and 1 Ni at 2.05 Å. O2 has 2 Ta at 1.96 and 1.97 Å and 1 Ni at 2.07 Å. The shortest Ni–Ta distance is 2.99 Å and Ta–Ta 3.05 Å.", "Formation energy: −2.696 eV per atom, from ferromagnetic fcc Ni (space group Fm-3m), bcc Ta (space group Im-3m) and O₂ molecules.", "Magnetism: antiferromagnetic, with no net moment. Spins are opposed in half of the Ni–Ni pairs at 4.69 Å and in half at 5.60 Å. The spins form (100) layers 2.3 Å apart, two up and two down. The moments within atomic spheres, whose radii are about 0.4 of each atom's shortest bond and so grow with it, are Ni ±1.71, O2 ±0.04 μB. r²SCAN searched the magnetic orders from six collinear starts, and its best with opposed spins was then relaxed in HSEsol, as were parallel spins. In HSEsol it lies 4.0 meV per Ni below them. In r²SCAN itself, the best order with opposed spins lies 6.6 meV per Ni below parallel spins.", "r²SCAN had relaxed the crystal to 11.28 Å³ per atom.", "Band gap (HSEsol): 4.40 eV, indirect. The least direct gap is 4.52 eV. That is in the zone of the magnetic cell, which is twice as large as the crystal's primitive cell and folds its bands. On this structure r²SCAN's gap is 2.81 eV, and direct."]}, "run_times": {"this_calculation": ["r²SCAN single point, 11 runs: from 8 s (18 atoms, 36 k-points, light settings) to 77 s (36 atoms, 18 k-points, spin-polarised, light settings) on 4 vCPUs (AMD EPYC), summing to 5.9 min.", "r²SCAN single point, 5 runs (spin-polarised): from 9 s (36 atoms, 3×3×3 k-mesh, light settings) to 58 s (36 atoms, 108 k-points) on 16 vCPUs (AMD EPYC), summing to 2.8 min.", "r²SCAN relaxation (18 atoms, 75 k-points, spin-polarised, 6 steps): 22 s on 16 vCPUs (AMD EPYC).", "HSEsol single point, 4 runs (spin-polarised): from 49 s (18 atoms, 32 k-points) to 12 min (36 atoms, 16 k-points) on 16 vCPUs (AMD EPYC), summing to 20 min.", "PBEsol+U single point, 2 runs (spin-polarised): 13 s (18 atoms, 18 k-points) and 48 s (36 atoms, 12 k-points) on 4 vCPUs (AMD EPYC).", "HSEsol relaxation, 2 runs (spin-polarised, 6 steps): 4.4 min (18 atoms, 32 k-points) and 22 min (36 atoms, 16 k-points) on 16 vCPUs (AMD EPYC).", "r²SCAN single point with band energies, 3 runs (36 atoms, 108 k-points, spin-polarised): from 66 s (bands at 11 k-points) to 2.1 min (bands at 44 k-points) on 16 vCPUs (AMD EPYC), summing to 5.2 min.", "HSEsol single point with band energies (36 atoms, 45 k-points, bands at 4 k-points, spin-polarised): 11 min on 32 vCPUs (Intel Xeon).", "Together these used 21 vCPU-hours."]}}